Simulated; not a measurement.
{"formula": "TiPt2Al2", "space_group": "Pmmn", "property": "relaxed structure and formation energy", "method": {"name": "r²SCAN", "program": "dft", "known_error": "On alloys and other crystals with few anions or none in our tests, it missed measured formation enthalpies by 0.05 eV per atom and volumes by 1.5% on average. Its competing phases and elements may have used any of our builds. Put on one zero, their energies agreed within 0.13 meV per atom in nine of ten, but about one magnetic run in fifty ended in another state."}, "notes": ["A learned potential took the relaxation's first steps, and DFT finished it. No distortion of lower symmetry was looked for, except any that an order of spins or orbitals brings, so the crystal may be unstable against one.", "The values with spin–orbit coupling rest on a further run, with no atom moved. All the others leave it out.", "The hull is built from a list of measured and predicted phases of these elements, in the same method. Most of those were relaxed by a learned potential and then loosely by DFT, which in a few left the potential's cell as it was.", "In our tests the cohesive energies of 22 transition metals missed by 0.4 eV per atom on average, and a compound carries its elements' errors in proportion.", "The states at the Fermi level are averaged over about 0.1 eV.", "A label such as Pt1 counts that element's sites, in the structure's order.", "The formation energy is relative to ω-Ti (lower in r²SCAN than its usual form), fcc Pt and fcc Al.", "Our list of phases has no other structure of this formula, so none was compared."], "values": {"formation_energy_eV_per_atom": -0.988, "energy_above_hull_meV_per_atom": 52, "cohesive_energy_eV_per_atom": 5.63, "band_gap_eV": 0.0, "states_at_fermi_level_per_eV_per_atom": 0.46, "unenhanced_sommerfeld_coefficient_mJ_per_K2_per_mol_of_atoms": 1.09, "density_g_per_cm3": 9.83, "volume_Å3_per_atom": 16.62, "magnetic_order": "none", "formation_energy_with_spin_orbit_eV_per_atom": -0.98, "band_gap_with_spin_orbit_eV": 0.0, "states_at_fermi_level_with_spin_orbit_per_eV_per_atom": 0.51, "dimensions_of_bonding": 3, "is_polar": false, "nearest_neighbours_Å": {"Pt–Al": 2.55, "Ti–Pt": 2.55}, "neighbours": {"Ti": "6 Pt (2 at 2.55, 2 at 2.59 and 2 at 2.86 Å) and 5 Al (1 at 2.95 and 4 at 3.01 Å)", "Pt1": "2 Ti at 2.55 Å and 6 Al (2 at 2.55, 2 at 2.59 and 2 at 2.63 Å)", "Pt2": "4 Al (2 at 2.56 and 2 at 2.82 Å), 4 Ti (2 at 2.59 and 2 at 2.86 Å) and 4 Pt at 3.04 Å", "Al1": "4 Pt (2 at 2.55 and 2 at 2.63 Å), 5 Al (1 at 2.88 and 4 at 3.01 Å) and 1 Ti at 2.95 Å", "Al2": "6 Pt (2 at 2.56, 2 at 2.59 and 2 at 2.82 Å), 1 Al at 2.88 Å and 4 Ti at 3.01 Å"}, "lowest_mixture_of_other_formulas": [{"formula": "Pt2Al3", "space_group": "P-3m1", "share_of_atoms": 0.5, "formation_energy_eV_per_atom": -1.083, "structure_is_from": "the Materials Project"}, {"formula": "TiPtAl", "space_group": "P-62c", "share_of_atoms": 0.3, "formation_energy_eV_per_atom": -0.994, "structure_is_by_analogy": true}, {"formula": "TiPt", "space_group": "P2_1/m", "share_of_atoms": 0.2, "formation_energy_eV_per_atom": -1.005, "structure_is_by_analogy": true}], "energy_above_that_mixture_meV_per_atom": 52}, "structure": {"origin_choice": 2, "cell": {"a": 4.256, "b": 4.258, "c": 9.171}, "sites": [["Ti", "2a", 0.25, 0.25, 0.1853], ["Pt", "2b", 0.25, 0.75, 0.3388], ["Pt", "2b", 0.25, 0.75, 0.9762], ["Al", "2a", 0.25, 0.25, 0.5073], ["Al", "2a", 0.25, 0.25, 0.8218]], "relaxed_in": "r²SCAN", "before_relaxation": {"source": "a calculated one from the Alexandria database", "space_group": "Pmmn", "origin_choice": 2, "cell": {"a": 4.272, "b": 4.29, "c": 9.216}, "sites": [["Ti", "2a", 0.25, 0.25, 0.1858], ["Pt", "2b", 0.25, 0.75, 0.3398], ["Pt", "2b", 0.25, 0.75, 0.9766], ["Al", "2a", 0.25, 0.25, 0.5059], ["Al", "2a", 0.25, 0.25, 0.822]]}}, "notes_on_the_results": {"notes": ["No lower state came from starting with parallel or opposed spins."]}, "run_times": {"relaxation_and_ground_state": ["The learned potential PET-MAD, first guess at the structure, which DFT may not use (10 atoms): 13 s on 4 vCPUs (AMD EPYC).", "r²SCAN single point, 9 runs (10 atoms): from 11 s (196 k-points, light settings) to 22 s (196 k-points, spin-polarised, light settings) on 4 vCPUs (AMD EPYC), summing to 2.3 min.", "r²SCAN single point, 4 runs (20 atoms, spin-polarised, light settings): from 13 s (98 k-points) to 16 s (108 k-points) on 16 vCPUs (AMD EPYC), summing to 59 s.", "r²SCAN relaxation (10 atoms, 216 k-points, 6 steps): 10 s on 16 vCPUs (AMD EPYC).", "r²SCAN single point with band energies (10 atoms, 294 k-points, bands at 246 k-points): 11 s on 16 vCPUs (AMD EPYC).", "r²SCAN single point with density of states (10 atoms, 120 k-points, 960-point k-mesh for the density of states): 10 s on 16 vCPUs (AMD EPYC).", "r²SCAN+SOC single point with density of states (10 atoms, 120 k-points, 960-point k-mesh for the density of states): 27 s on 16 vCPUs (AMD EPYC).", "Together these used 41 vCPU-minutes."]}}